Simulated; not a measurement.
{"formula": "MgTi11O20", "space_group": "Cm", "property": "electronic permittivity and Born charges", "method": {"name": "HSE06 perturbation theory, with the ions held, on the structure from r²SCAN+U (U = 1.4 eV on Ti), in its magnetic order", "program": "dft", "known_error": "In our tests of HSE06 on 15 magnetic insulators, beside four in which it gave no value or didn't finish, the electronic permittivity was typically 6% from the measured one, and no crystal's mean error was much over 10%, except in two compounds of Eu, whose values were 20 and 51% too high."}, "notes": ["The indices and the reflectance, at normal incidence, hold well below the gap and above the vibrations, and the polarisability is by Clausius and Mossotti's relation. A single permittivity is a mean over directions, and the single index and the reflectance follow from the mean electronic permittivity. The principal indices are listed lowest first, and the birefringence is their spread.", "Tensors have x along a and y in the plane of a and b, and a Born tensor is that of the atom at its site's listed position, with a row for each direction of the field. An element's sites are numbered in the structure's order.", "The structure's stability wasn't tested in HSE06.", "The remaining notes are on the crystal's structure and ground state.", "r²SCAN+U can choose the wrong magnetic order, or give one to a crystal that really has none.", "A U can give moments to a compound with one d electron that really has none, as it does the metal SrVO₃, and VO₂, whose ions really pair."], "caution": "Some of these results are doubtful; see the notes after them.", "structure": {"cell": {"a": 7.582, "b": 19.996, "c": 5.304, "beta": 110.71}, "sites": [["Mg", "2a", -0.0064, 0, -0.0109], ["Ti", "2a", 0.4933, 0, 0.0038], ["Ti", "4b", 0.3029, 0.2499, 0.2266], ["Ti", "4b", 0.3251, 0.0942, 0.3398], ["Ti", "4b", 0.3325, 0.4069, 0.3457], ["Ti", "4b", 0.4681, 0.1563, 0.8864], ["Ti", "4b", 0.4669, 0.3443, 0.8829], ["O", "2a", 0.2902, 0, 0.1319], ["O", "2a", 0.7708, 0, 0.1489], ["O", "4b", 0.0137, 0.2503, 0.069], ["O", "4b", 0.0571, 0.4096, 0.2387], ["O", "4b", 0.0503, 0.0899, 0.2307], ["O", "4b", 0.2385, 0.3399, 0.9951], ["O", "4b", 0.251, 0.1605, 0.9911], ["O", "4b", 0.3733, 0.3185, 0.5096], ["O", "4b", 0.3808, 0.1845, 0.5324], ["O", "4b", 0.4189, 0.4328, 0.6901], ["O", "4b", 0.4301, 0.0656, 0.7288]], "relaxed_in": "r²SCAN+U (U = 1.4 eV on Ti)", "starting_structure": "a calculated one from the Materials Project"}, "values": {"electronic_permittivity": 5.12, "refractive_index": 2.26, "principal_refractive_indices": [2.22, 2.283, 2.284], "birefringence": 0.064, "reflectance_below_the_gap": 0.15, "electronic_polarisability_Å3_per_formula_unit": 52.0, "electronic_permittivity_tensor": [[5.21, 0, 0], [0, 4.93, 0], [0, 0, 5.22]], "born_charges_e": [{"site": "Mg", "mean": 2.56, "tensor": [[2.39, 0, 0.02], [0, 2.87, 0], [-0.05, 0, 2.43]]}, {"site": "Ti1", "mean": 5.09, "tensor": [[4.01, 0, 0.04], [0, 6.75, 0], [-0.15, 0, 4.51]]}, {"site": "Ti2", "mean": 3.67, "tensor": [[3.03, -0.34, -0.01], [-0.05, 4.58, 0.06], [-0.05, -0.46, 3.39]]}, {"site": "Ti3", "mean": 3.75, "tensor": [[4.86, -0.28, -0.05], [-0.22, 3.05, 0.03], [0.11, 0.31, 3.34]]}, {"site": "Ti4", "mean": 4.87, "tensor": [[4.96, -0.3, 0.32], [-0.32, 4.83, -0.87], [0.2, -0.25, 4.81]]}, {"site": "Ti5", "mean": 5.43, "tensor": [[5.78, -0.02, -0.02], [0.13, 5.0, 0.29], [0.01, -0.21, 5.51]]}, {"site": "Ti6", "mean": 3.32, "tensor": [[3.14, -0.06, 0.02], [0.02, 2.81, 0.15], [-0.01, -0.1, 4.01]]}, {"site": "O1", "mean": -2.43, "tensor": [[-3.01, 0, 0.55], [0, -2.75, 0], [0.92, 0, -1.53]]}, {"site": "O2", "mean": -2.73, "tensor": [[-2.7, 0, -0.62], [0, -3.72, 0], [-0.7, 0, -1.76]]}, {"site": "O3", "mean": -2.48, "tensor": [[-2.9, 0.05, 0], [-0.04, -2.69, 0.22], [0.03, -0.14, -1.83]]}, {"site": "O4", "mean": -2.76, "tensor": [[-3.71, -0.04, -0.17], [0.3, -2.27, 0.2], [-0.48, 0.1, -2.29]]}, {"site": "O5", "mean": -2.7, "tensor": [[-4.38, 0.01, 0.08], [0.3, -1.56, 0.1], [0.26, 0.31, -2.17]]}, {"site": "O6", "mean": -2.53, "tensor": [[-3.73, 0.16, -0.62], [-0.13, -1.66, 0], [-0.23, -0.02, -2.22]]}, {"site": "O7", "mean": -2.48, "tensor": [[-3.73, 0.17, 0.56], [-0.25, -1.59, 0.2], [0.27, -0.11, -2.13]]}, {"site": "O8", "mean": -2.28, "tensor": [[-0.92, 0.09, -0.11], [0, -3.39, -0.9], [-0.01, -0.04, -2.53]]}, {"site": "O9", "mean": -2.5, "tensor": [[-0.89, 0.09, 0.1], [-0.07, -2.81, 1.21], [-0.01, 0.5, -3.8]]}, {"site": "O10", "mean": -1.95, "tensor": [[-0.89, 0.02, -0.15], [0.02, -2.0, -0.55], [-0.01, -0.27, -2.97]]}, {"site": "O11", "mean": -2.59, "tensor": [[-0.96, -0.06, 0.06], [-0.05, -3.87, 0.91], [-0.1, 1.12, -2.95]]}]}, "ground_state": {"method": "r²SCAN+U", "program": "dft", "energy_above_hull_meV_per_atom": 0, "magnetic_order": "antiferromagnetic"}, "notes_on_the_results": {"notes": ["Where the gap without exact exchange is narrow or closed, as it is here, HSE06's electronic permittivity can be far off.", "The remaining notes are on the crystal's structure and ground state.", "An estimate puts this formula's other structure higher. It rests on a stored DFT result in the DFT code's r²SCAN+U+rVV10, shifted by a fit to the scale of the DFT code's r²SCAN+U. Only the shift depends on a structure that a learned potential relaxed."]}, "run_times": {"this_property": ["HSE06 single point (64 atoms, 12 k-points, spin-polarised): 2.6 h on 16 vCPUs (AMD EPYC).", "HSE06 DFPT permittivity and Born charges with their ground state (64 atoms, 12 k-points, further k-points of its own for the field's response, spin-polarised): 48 min on 32 vCPUs (Intel Xeon).", "Together these used 67 vCPU-hours."]}}